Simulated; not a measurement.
{"material": "amorphous Zn₀.₉Sr₀.₁O₁ on GaN", "family": "amorphous insulators on GaN and silicon carbide", "design": {"channel": "GaN", "host": "Zn", "guest": "Sr", "share": 0.1, "nitrogen": 0}, "what": "one cell of amorphous Zn₀.₉Sr₀.₁O₁", "formula": "Sr7Zn61O68", "method": "Quenched from the melt with the learned potential PET-MAD, which also gave the vibrations, and relaxed with its cell in r²SCAN (our DFT code). The gap with vibrations is from one snapshot, so its difference from the gap at rest is noisy. A gap is at Γ. It passes over one filled level for every 20 anions, and up to as many empty ones that are spread over fewer than ten atoms. The optical permittivity is from r²SCAN in VASP.", "check_against_measurements": {"summary": "Barriers for holes were compared with 18 photoemission values from three groups, mostly of simple oxides on GaN. A change of insulator within one group's values was 0.63 eV off, against 1.03 eV for predicting no change, but among the metal oxides alone it was hardly better than predicting no change. Barriers for electrons failed the same check (1.6 eV off, no better than no change), and oxynitrides, the interface's own dipole and the other properties are unchecked.", "properties": {"barrier for holes": {"bar": "missed, with an error in a change of 0.63 eV, where 0.5 was allowed and predicting no change gives 1.03", "least_change_taken_as_resolved": "0.65 eV"}}, "failed": {"barrier for electrons": "an error in a change of 1.63 eV, against a bar of 0.50 and 1.60 for predicting no change"}}, "known_limit": "Against 12 measured cases on GaN and SiC, ten of this method's conduction edges were within about 0.8 eV, as often high as low. MgO's was about 3 eV too low, and that of an oxide of Al and Ti 1.5 eV too high. So a change in the barrier for electrons between insulators was no better than predicting none.", "caveats": ["By our own rule, a cell is partly crystallised if its cations' strongest Bragg peak is over half a perfect crystal's. Glassy ones have 0.15 to 0.4 of it, and some lie between.", "The hybrid's gaps of these glasses can miss those of real films by about 2 eV either way. Silica's is 9.9 eV against a measured 8.9 (Afanas'ev and Stesmans, 2000), and MgO's barriers on GaN are 2.3 eV for holes and 0.1 for electrons, against a measured 1.2 and 2.8 (Supardan and colleagues, 2019)."], "quench_ps": 15.6, "partly_crystallised": false, "density_g_cm3": 5.129, "optical_permittivity_zz": 4.052, "gap_ev": {"r2scan": 1.478, "hse06": 2.662, "dielectric_dependent_pbe0": 3.351, "dielectric_dependent_pbe0_with_vibrations": 3.25}, "cations": {"Sr": {"anions_around": 6.286, "median_bond_angstrom": 2.559}, "Zn": {"anions_around": 3.852, "median_bond_angstrom": 1.965}}, "largest_force_left_ev_angstrom": 0.048, "structure_from_learned_potential": {"lattice_angstrom": [[12.266, 0.0, 0.0], [0.0, 12.266, 0.0], [0.0, 0.0, 12.266]], "sites_fractional": [["Zn", 0.9693, 0.0902, 0.2917], ["O", 0.0745, 0.0264, 0.3989], ["Zn", 0.7238, 0.1676, 0.0325], ["Zn", 0.4977, 0.677, 0.9537], ["Zn", 0.7075, 0.2164, 0.253], ["Zn", 0.5372, 0.0999, 0.467], ["O", 0.2646, 0.3758, 0.3255], ["O", 0.6693, 0.1082, 0.8923], ["O", 0.9718, 0.3729, 0.9287], ["O", 0.9997, 0.6722, 0.1187], ["Zn", 0.6721, 0.7081, 0.7174], ["O", 0.8591, 0.2122, 0.309], ["Zn", 0.3891, 0.9404, 0.3858], ["Zn", 0.8767, 0.3235, 0.4221], ["Sr", 0.5976, 0.4801, 0.0934], ["O", 0.4059, 0.8002, 0.3052], ["Zn", 0.166, 0.4767, 0.7597], ["Zn", 0.4353, 0.7785, 0.7699], ["Zn", 0.0187, 0.0454, 0.7702], ["O", 0.6191, 0.692, 0.445], ["Zn", 0.0109, 0.7482, 0.5182], ["Zn", 0.7311, 0.7079, 0.9185], ["O", 0.1262, 0.9788, 0.1365], ["O", 0.2708, 0.4089, 0.8686], ["Zn", 0.2117, 0.5183, 0.353], ["Zn", 0.5972, 0.4684, 0.8023], ["O", 0.3196, 0.8352, 0.0665], ["Zn", 0.9549, 0.3273, 0.7741], ["Zn", 0.9307, 0.5779, 0.7888], ["O", 0.8986, 0.7315, 0.3888], ["Zn", 0.1366, 0.3676, 0.9636], ["O", 0.0701, 0.5509, 0.2964], ["O", 0.3712, 0.3517, 0.61], ["O", 0.0218, 0.3706, 0.447], ["O", 0.8929, 0.418, 0.1492], ["Zn", 0.3437, 0.2981, 0.7524], ["O", 0.8797, 0.1569, 0.0664], ["Zn", 0.5583, 0.7951, 0.3417], ["O", 0.3162, 0.037, 0.2887], ["O", 0.3621, 0.9257, 0.788], ["O", 0.2654, 0.1576, 0.7579], ["Zn", 0.9033, 0.832, 0.7663], ["O", 0.2912, 0.6197, 0.1997], ["O", 0.126, 0.7871, 0.3534], ["O", 0.7662, 0.5584, 0.9768], ["O", 0.0726, 0.2103, 0.2311], ["O", 0.944, 0.8566, 0.6164], ["O", 0.1595, 0.7694, 0.6197], ["Zn", 0.3988, 0.3729, 0.9669], ["Zn", 0.7032, 0.1992, 0.6522], ["Zn", 0.3378, 0.2997, 0.4608], ["O", 0.039, 0.59, 0.5462], ["O", 0.459, 0.2245, 0.3895], ["Zn", 0.2853, 0.8669, 0.9159], ["Zn", 0.2239, 0.071, 0.4196], ["Zn", 0.8077, 0.0761, 0.8275], ["Zn", 0.6753, 0.7529, 0.1458], ["Sr", 0.4326, 0.1898, 0.1911], ["Sr", 0.7368, 0.4572, 0.588], ["Zn", 0.8404, 0.8766, 0.3418], ["O", 0.9, 0.4537, 0.6997], ["Zn", 0.3999, 0.7326, 0.1563], ["O", 0.788, 0.786, 0.041], ["Zn", 0.8498, 0.639, 0.09], ["O", 0.1022, 0.3447, 0.696], ["O", 0.3528, 0.6973, 0.8837], ["O", 0.0819, 0.5991, 0.8207], ["Sr", 0.5684, 0.0004, 0.7546], ["Sr", 0.9623, 0.9, 0.0429], ["O", 0.3026, 0.9735, 0.5286], ["O", 0.829, 0.6993, 0.7861], ["O", 0.7447, 0.6139, 0.2176], ["Zn", 0.1316, 0.7445, 0.7708], ["Zn", 0.1595, 0.2088, 0.6363], ["O", 0.2854, 0.5571, 0.6869], ["Zn", 0.5669, 0.3378, 0.3762], ["Zn", 0.1945, 0.6172, 0.5749], ["O", 0.2053, 0.2133, 0.4839], ["O", 0.5861, 0.7603, 0.8512], ["O", 0.8556, 0.9841, 0.4626], ["O", 0.5503, 0.1477, 0.6163], ["O", 0.5399, 0.6823, 0.103], ["O", 0.135, 0.2084, 0.9719], ["Zn", 0.5662, 0.8154, 0.5427], ["Zn", 0.7829, 0.4612, 0.2563], ["O", 0.534, 0.9374, 0.4442], ["Zn", 0.5199, 0.3028, 0.6102], ["O", 0.5679, 0.4128, 0.5048], ["Zn", 0.9774, 0.2061, 0.9571], ["Zn", 0.0904, 0.9194, 0.2769], ["O", 0.9339, 0.176, 0.806], ["Zn", 0.0213, 0.4337, 0.5926], ["Zn", 0.755, 0.6536, 0.3758], ["Zn", 0.0294, 0.4998, 0.1516], ["Zn", 0.7914, 0.1238, 0.459], ["Zn", 0.5993, 0.253, 0.8754], ["O", 0.4347, 0.7614, 0.6148], ["O", 0.311, 0.1059, 0.0606], ["Zn", 0.2678, 0.7211, 0.331], ["Sr", 0.4517, 0.5634, 0.5546], ["O", 0.6721, 0.8479, 0.6516], ["Zn", 0.2978, 0.8259, 0.5789], ["Zn", 0.1552, 0.136, 0.1147], ["Zn", 0.6567, 0.0048, 0.2513], ["Zn", 0.1293, 0.2887, 0.3588], ["O", 0.4391, 0.2506, 0.8768], ["O", 0.6371, 0.3298, 0.7349], ["Zn", 0.9339, 0.2663, 0.1701], ["O", 0.1625, 0.467, 0.0793], ["Zn", 0.2873, 0.1512, 0.9151], ["O", 0.1058, 0.0516, 0.6479], ["Zn", 0.2945, 0.4582, 0.172], ["O", 0.132, 0.8285, 0.8983], ["Zn", 0.0161, 0.7045, 0.2733], ["O", 0.6914, 0.3253, 0.9901], ["O", 0.7586, 0.0565, 0.6791], ["O", 0.6873, 0.8566, 0.268], ["O", 0.287, 0.6135, 0.4483], ["O", 0.6631, 0.1119, 0.3697], ["Zn", 0.2875, 0.9656, 0.1443], ["O", 0.8207, 0.4908, 0.4084], ["O", 0.4912, 0.5077, 0.9091], ["O", 0.9273, 0.947, 0.235], ["Sr", 0.1805, 0.6655, 0.0208], ["O", 0.9188, 0.9578, 0.8523], ["O", 0.6554, 0.3651, 0.2528], ["Zn", 0.2746, 0.0172, 0.684], ["Zn", 0.0137, 0.9807, 0.5345], ["Zn", 0.3583, 0.5499, 0.8228], ["O", 0.628, 0.1203, 0.1517], ["O", 0.7889, 0.261, 0.5349], ["Zn", 0.828, 0.4099, 0.9869], ["Zn", 0.7917, 0.9267, 0.5939], ["O", 0.4177, 0.3807, 0.118], ["O", 0.612, 0.5716, 0.6893], ["Zn", 0.972, 0.5312, 0.4128]]}, "structure_after_r2scan": {"lattice_angstrom": [[12.165, 0.046, 0.016], [0.046, 12.211, 0.048], [0.016, 0.048, 12.4]], "sites_fractional": [["Zn", 0.9692, 0.0923, 0.2901], ["O", 0.072, 0.0268, 0.3987], ["Zn", 0.7249, 0.1679, 0.0339], ["Zn", 0.4975, 0.6766, 0.9515], ["Zn", 0.7068, 0.2183, 0.2527], ["Zn", 0.5381, 0.0985, 0.4682], ["O", 0.2665, 0.375, 0.3243], ["O", 0.6694, 0.1066, 0.8966], ["O", 0.9719, 0.3736, 0.9274], ["O", 0.0006, 0.6761, 0.1212], ["Zn", 0.6705, 0.7082, 0.7161], ["O", 0.8595, 0.215, 0.308], ["Zn", 0.3908, 0.9421, 0.3814], ["Zn", 0.8761, 0.3238, 0.4212], ["Sr", 0.5967, 0.4791, 0.0921], ["O", 0.41, 0.8015, 0.3001], ["Zn", 0.1635, 0.4761, 0.7588], ["Zn", 0.4327, 0.7762, 0.7662], ["Zn", 0.0181, 0.0427, 0.7679], ["O", 0.6204, 0.6916, 0.4472], ["Zn", 0.9997, 0.7429, 0.5295], ["Zn", 0.7298, 0.71, 0.9178], ["O", 0.1262, 0.9819, 0.1345], ["O", 0.2696, 0.4088, 0.8679], ["Zn", 0.2138, 0.5185, 0.353], ["Zn", 0.5976, 0.4667, 0.8012], ["O", 0.3196, 0.8351, 0.0643], ["Zn", 0.9536, 0.3264, 0.7753], ["Zn", 0.9274, 0.5764, 0.7889], ["O", 0.9014, 0.7312, 0.3928], ["Zn", 0.1356, 0.3712, 0.9647], ["O", 0.0702, 0.5512, 0.2969], ["O", 0.3697, 0.3503, 0.6109], ["O", 0.0219, 0.3703, 0.4483], ["O", 0.8932, 0.42, 0.1483], ["Zn", 0.34, 0.2978, 0.7524], ["O", 0.8825, 0.1582, 0.0672], ["Zn", 0.561, 0.7936, 0.3426], ["O", 0.3126, 0.037, 0.2874], ["O", 0.3635, 0.9255, 0.7865], ["O", 0.2635, 0.1556, 0.7592], ["Zn", 0.9042, 0.8323, 0.7708], ["O", 0.2942, 0.6184, 0.2005], ["O", 0.1328, 0.7901, 0.3442], ["O", 0.7678, 0.5607, 0.9787], ["O", 0.0749, 0.2121, 0.2311], ["O", 0.9408, 0.8571, 0.6205], ["O", 0.1557, 0.7676, 0.6209], ["Zn", 0.3985, 0.3711, 0.9654], ["Zn", 0.7069, 0.1969, 0.6535], ["Zn", 0.3382, 0.2983, 0.4631], ["O", 0.0374, 0.587, 0.5467], ["O", 0.459, 0.2233, 0.3911], ["Zn", 0.2869, 0.8669, 0.9142], ["Zn", 0.2222, 0.0706, 0.4203], ["Zn", 0.8086, 0.0753, 0.8327], ["Zn", 0.6754, 0.7545, 0.1447], ["Sr", 0.4304, 0.1911, 0.1944], ["Sr", 0.7356, 0.4563, 0.5863], ["Zn", 0.8416, 0.8765, 0.343], ["O", 0.897, 0.4526, 0.7001], ["Zn", 0.4017, 0.7321, 0.154], ["O", 0.7868, 0.7886, 0.0384], ["Zn", 0.8509, 0.6419, 0.0889], ["O", 0.1012, 0.3434, 0.6963], ["O", 0.352, 0.6967, 0.8825], ["O", 0.0792, 0.5981, 0.8205], ["Sr", 0.5689, 0.9989, 0.7607], ["Sr", 0.9613, 0.902, 0.0451], ["O", 0.304, 0.9744, 0.5281], ["O", 0.8264, 0.7002, 0.7853], ["O", 0.7476, 0.6177, 0.2188], ["Zn", 0.1328, 0.7427, 0.7718], ["Zn", 0.1575, 0.2075, 0.6353], ["O", 0.2841, 0.5568, 0.6878], ["Zn", 0.5666, 0.3386, 0.3762], ["Zn", 0.1943, 0.6166, 0.5741], ["O", 0.2047, 0.2133, 0.4843], ["O", 0.5848, 0.7615, 0.8492], ["O", 0.8524, 0.9816, 0.464], ["O", 0.5534, 0.1442, 0.6163], ["O", 0.5416, 0.682, 0.0986], ["O", 0.1385, 0.2114, 0.9734], ["Zn", 0.5618, 0.8156, 0.5432], ["Zn", 0.7831, 0.4639, 0.2556], ["O", 0.5345, 0.9365, 0.4419], ["Zn", 0.5196, 0.2994, 0.6108], ["O", 0.5668, 0.41, 0.5054], ["Zn", 0.9804, 0.205, 0.9567], ["Zn", 0.0938, 0.9237, 0.2747], ["O", 0.9354, 0.1749, 0.8087], ["Zn", 0.0182, 0.4304, 0.593], ["Zn", 0.7562, 0.6535, 0.376], ["Zn", 0.0299, 0.5031, 0.1532], ["Zn", 0.7908, 0.1233, 0.4571], ["Zn", 0.6001, 0.2523, 0.8752], ["O", 0.4301, 0.759, 0.6134], ["O", 0.3152, 0.106, 0.0603], ["Zn", 0.2735, 0.7207, 0.3294], ["Sr", 0.4506, 0.5615, 0.5566], ["O", 0.6665, 0.8496, 0.6514], ["Zn", 0.2926, 0.8268, 0.577], ["Zn", 0.1584, 0.1387, 0.1148], ["Zn", 0.6581, 0.0055, 0.2522], ["Zn", 0.1299, 0.2894, 0.3587], ["O", 0.4383, 0.2491, 0.8747], ["O", 0.6369, 0.3275, 0.7343], ["Zn", 0.9357, 0.2682, 0.1686], ["O", 0.1627, 0.4693, 0.0792], ["Zn", 0.2891, 0.1516, 0.9155], ["O", 0.1034, 0.0512, 0.6452], ["Zn", 0.2954, 0.4572, 0.1718], ["O", 0.1327, 0.8276, 0.8969], ["Zn", 0.0194, 0.7067, 0.275], ["O", 0.6919, 0.3259, 0.9878], ["O", 0.7624, 0.0546, 0.6855], ["O", 0.6883, 0.8562, 0.2664], ["O", 0.2873, 0.6135, 0.4483], ["O", 0.663, 0.1125, 0.3679], ["Zn", 0.2886, 0.9652, 0.1425], ["O", 0.82, 0.4902, 0.4071], ["O", 0.4918, 0.5065, 0.9076], ["O", 0.9263, 0.9492, 0.2361], ["Sr", 0.1812, 0.6681, 0.0231], ["O", 0.9209, 0.9574, 0.8556], ["O", 0.6543, 0.3679, 0.2531], ["Zn", 0.2774, 0.0184, 0.6823], ["Zn", 0.0115, 0.98, 0.5337], ["Zn", 0.3557, 0.5489, 0.824], ["O", 0.6289, 0.1222, 0.1528], ["O", 0.7907, 0.2587, 0.5349], ["Zn", 0.8288, 0.4115, 0.9864], ["Zn", 0.7889, 0.927, 0.5963], ["O", 0.418, 0.3791, 0.1145], ["O", 0.6118, 0.5706, 0.6891], ["Zn", 0.9726, 0.5307, 0.4129]]}, "run_times": ["r²SCAN and HSE06 on the channel's crystal in our DFT code (4 atoms): 11 s on 16 vCPUs (Intel Xeon).", "melt, quench and vibrations of the glass with PET-MAD, 6 runs (136 atoms): 1,407 to 2,092 s each on 4 vCPUs (AMD EPYC, Intel Xeon).", "r²SCAN relaxation of the glass in our DFT code, 6 runs (136 atoms): 354 to 804 s each on 16 vCPUs (Intel Xeon).", "levels of the glass in our DFT code, once with HSE06 and twice with dielectric-dependent PBE0, 6 runs (136 atoms): 603 to 1,411 s each on 16 vCPUs (Intel Xeon).", "melt and quench of the insulator on the channel with PET-MAD, 10 runs (319 atoms): 986 to 1,556 s each on 16 vCPUs (AMD EPYC, Intel Xeon).", "r²SCAN relaxation of the stack in our DFT code, 10 runs (409 atoms): 447 to 1,388 s each on 16 vCPUs (Intel Xeon)."]}